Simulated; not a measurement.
{"step": "Ta(CH3CH(CH2)CH3)F4* + H* → TaF4* + CH3CH(CH3)CH3*", "abbreviations": {"CH3CH(CH2)CH3": "isobutyl, C4H9"}, "face": "Al₃Ta(110)", "about": "Part of a network of reactions for the thermal atomic layer deposition of Al3Ta on itself. The slab was cut from the crystal at rev-vdW-DF2's lattice (a = 3.846, c = 8.550 Å), and is 8.1 Å thick, with its lowest 57% of atoms held and Al outermost. In rev-vdW-DF2 it had the lowest surface energy of 23 endings of 9 low-index faces that aren't polar, each in its smallest cell, at chemical potentials midway between those of the film's equilibria with its two neighbouring solids. In rev-vdW-DF2's tests of this slab with Cl, CO and an adatom, a finer k-mesh than the energies' moved an energy of adsorption by up to 0.01 eV (0.7%), a wider cell (where the site was the same) by 0.01 eV (0.6%), and more held layers by 0.04 eV (2.3%), where the percentages are of those energies' mean size.", "method": "Plane-wave PAW DFT in our DFT code. rev-vdW-DF2 made the structures and vibrations, from starts that learned potentials proposed, and r²SCAN+rVV10, optB88-vdW and RPBE are single points on those structures. optB88-vdW is close kin to rev-vdW-DF2, so their agreement shows little, and RPBE has no dispersion, so it binds large fragments too weakly. A star marks what is adsorbed. Each fragment is alone in its cell on a clean face, where a film that grows is crowded and rough. Energies are electronic, with no zero-point energy unless they say so. The slab is Al66Ta18, with its lowest 48 atoms held, in a cell of 1.40 nm² by 27.5 Å, with a dipole correction. Its k-mesh is 2×2 shifted for structures and 3×3 for energies, which are extrapolated from a Gaussian smearing of 0.2 eV. Each energy had a search for lower electronic states. rev-vdW-DF2's also tested for a magnet, and the other methods have spin only where it found one. Wavenumbers are with the slab held still, so by the reduced mass the stretch of a bond to one of its atoms is too low, by up to about half where that atom is much the lighter. Reactants and products are each at their lowest found, and apart, from runs that aren't among those timed here. Atoms count as bonded within 1.22 times the sum of their covalent radii plus 0.1 Å, and hollows of different stacking aren't told apart.", "search": "The learned potential PET-MAD began 18 scans and 40 guesses with the bonds half made, and refined the lowest, which it also tried at 24 other places. Another learned potential climbed from 32 copies of the lowest tops. DFT tried 4 of the lowest paths, and a lower one may exist. Moves between sites and conformers are taken to be faster than the step. One calculator jumped between all these structures, which is the likely cause of any warning on its trajectory's energy.", "known_errors": ["Against 15 barriers of small molecules on Ru, Rh, Ir and NiAl, derived from measurements (three are those of functionals that match molecular beams, one of them RPBE), the mean absolute error was 0.41 eV (46% of the mean size) in rev-vdW-DF2, 0.50 (55%) in r²SCAN+rVV10, 0.35 (39%) in optB88-vdW and 0.16 (18%) in RPBE. On average rev-vdW-DF2 put the 7 from the gas 0.56 eV (77%) too low, the 5 splittings on the surface 0.29 eV (31%) too low and the 3 recombinations 0.28 eV (22%) too high. In rev-vdW-DF2, 29 differences between them of over 0.2 eV (0.87 on average) were 58% off, and 86% had the right sign. So rev-vdW-DF2 missed our pass mark (0.2 eV and 25%, with differences under 50% off and 85% right in sign). RPBE met it. Trends between faces are barely tested. No measured case had a halogen, a precursor or a large ligand, or was on Mo or a silicide.", "In all 26 whole reactions that were checked against tabulated enthalpies (of metal halides, carbonyls and RuO₄), all four methods put the way from the gaseous precursor to the film too far uphill, by a mean 1.6 to 1.9 eV a molecule (47% to 57% of the mean size). Their spread doesn't show this error, and how it's shared among the steps is unknown.", "A random 162 steps were searched again on PET-MAD alone, about three times as hard and from another seed. In rev-vdW-DF2 its top was over 0.1 eV lower (about 14% of a typical barrier) in 24, and that much higher in 11. Only 10 of the lower ones were converged saddles that lead to the products, and those were at most 0.5 eV lower.", "As a test of the program alone, VASP made r²SCAN+rVV10 single points on the same structures for 1099 steps of smaller fragments without spin. Its barriers differed from our DFT code's by a mean 0.004 eV (0.6% of their mean size), and by at most 0.03."], "outcome": "The top is a saddle that was converged on DFT's forces, with a negative curvature along its mode. DFT relaxations from its two sides gave the structures before and after it. Those could stop at 0.05 eV/Å, so either may be a shelf and no true minimum.", "top_above_the_reactants_eV": {"rev-vdW-DF2": 0.3, "r²SCAN+rVV10": 0.36, "optB88-vdW": 0.37, "RPBE": 0.13, "range": "0.24 eV, 83% of their mean size (0.07 eV without RPBE)"}, "reaction_energy_eV": {"rev-vdW-DF2": -0.77, "r²SCAN+rVV10": -0.62, "optB88-vdW": -0.72, "RPBE": -1.1, "range": "0.48 eV, 60% of their mean size (0.15 eV without RPBE)", "signs": "agree"}, "rates": {"about": "By transition-state theory, at kT/h over the highest in free energy of the top and the two sides, with no tunnelling, diffusion or count of equivalent paths. Where two fragments meet, a constant is per site, and is to be multiplied by both coverages. The adsorbate's atoms vibrate harmonically on a rigid slab, with imaginary modes and those under 50 cm⁻¹ raised to that, which understates the entropy of what is loosely bound.", "°C": [200, 300, 400], "forward": {"rev-vdW-DF2_zero_point_change_to_the_top_eV": 0.01, "rev-vdW-DF2_prefactor_over_the_top_at_300_°C_per_s": "2.1e+13", "log10_rate_constant_per_s": {"rev-vdW-DF2": [9.9, 10.6, 11.0], "r²SCAN+rVV10": [9.4, 10.1, 10.6], "optB88-vdW": [9.2, 10.0, 10.5], "RPBE": [11.8, 12.1, 12.3], "range": [2.6, 2.1, 1.8], "range_without_RPBE": [0.7, 0.6, 0.5]}}, "backward": {"rev-vdW-DF2_zero_point_change_to_the_top_eV": -0.09, "rev-vdW-DF2_prefactor_over_the_top_at_300_°C_per_s": "1.6e+11", "log10_rate_constant_per_s": {"rev-vdW-DF2": [0.8, 2.6, 3.9], "r²SCAN+rVV10": [1.8, 3.4, 4.6], "optB88-vdW": [0.6, 2.4, 3.7], "RPBE": [-0.9, 1.2, 2.6], "range": [2.7, 2.2, 2.0], "range_without_RPBE": [1.2, 1.0, 0.9]}}}, "in_rev-vdW-DF2": {"apart": {"Ta(CH3CH(CH2)CH3)F4*": "Ta to 4 Al and 1 Ta; F to 1 Al (×4)", "H*": "H to 2 Al", "TaF4*": "Ta to 4 Al and 1 Ta; F to 1 Al (×4)", "CH3CH(CH3)CH3*": "no bond to the slab"}, "along_the_path": {"before": {"eV_against_the_top_on_the_structures_mesh": -0.72, "parting_Ta1–C2_Å": 2.22, "forming_C2–H19_Å": 2.28, "bonded": "Ta to 4 Al and 1 Ta; F to 1 Al (×3); H to 1 Al"}, "top": {"eV_against_the_top_on_the_structures_mesh": 0.0, "parting_Ta1–C2_Å": 2.44, "forming_C2–H19_Å": 1.36, "bonded": "Ta to 4 Al and 1 Ta; F to 1 Al (×3)"}, "after": {"eV_against_the_top_on_the_structures_mesh": -1.13, "parting_Ta1–C2_Å": 5.49, "forming_C2–H19_Å": 1.1, "bonded": "Ta to 4 Al and 1 Ta; F to 1 Al (×4)"}}, "at_the_top": {"bonds_to_the_slab_Å": {"Ta1–Al(s)": [2.81, 2.98, 3.07, 3.18], "Ta1–Ta(s)": [2.95], "F15–Al(s)": [1.85], "F16–Al(s)": [1.8], "F18–Al(s)": [1.8]}, "own_bonds_Å": {"Ta1–C2": 2.44, "C2–C5": 1.54, "C5–C7": 1.53, "C5–C11": 1.53, "Ta1–F15": 2.12, "Ta1–F16": 2.24, "Ta1–F17": 1.91, "Ta1–F18": 2.2, "Ta1–H19": 1.86, "C2–H19": 1.36}, "bader_charge_e": -1.87, "bader_charges_e": {"Ta1": 1.76, "C2": -0.23, "C5": 0.07, "C7": 0.02, "C11": 0.02, "F15": -0.85, "F16": -0.87, "F17": -0.64, "F18": -0.87}, "work_function_eV": {"clean": 4.01, "with_it": 4.42}, "d_band_centre_of_the_bonded_atoms_when_clean_eV": 0.47, "largest_move_of_a_slab_atom_Å": 0.15, "wavenumbers_cm-1": "557i 40 46 66 73 87 103 126 132 151 167 192 214 227 237 271 277 283 308 346 397 412 434 442 457 506 581 613 809 898 921 938 951 1043 1091 1153 1164 1204 1275 1298 1351 1359 1375 1431 1436 1448 1453 1780 2754 2917 2931 2934 2995 2998 3002 3004 3012", "structure_Å": "Ta1 0.00 0.00 1.67; C2 2.19 0.34 2.68; H3 2.82 -0.26 2.00; H4 1.83 -0.29 3.51; C5 2.99 1.52 3.27; H6 3.32 2.17 2.42; C7 4.25 1.00 3.96; H8 4.87 0.41 3.27; H9 4.85 1.83 4.35; H10 3.98 0.35 4.81; C11 2.12 2.37 4.19; H12 1.75 1.77 5.04; H13 2.70 3.22 4.59; H14 1.24 2.77 3.66; F15 0.94 -1.90 1.87; F16 -1.70 -1.45 1.77; F17 -0.52 0.02 3.51; F18 -1.57 1.53 1.84; H19 1.41 1.18 1.95; Ta(s) -0.34 -0.11 -1.26; Al(s) 1.06 -2.27 0.06; Al(s) -1.73 1.99 0.11; Al(s) -1.76 -2.15 0.11; Al(s) 1.04 2.09 0.11"}}, "notes_on_the_results": {"doubts": ["The minimum just before the top, with the reactants side by side, lies 0.41 eV below them apart, so the barrier from there is that much higher."]}, "run_times": ["a search for a fragment's poses with the learned potential PET-MAD (102 atoms): 1,786 s on 16 vCPUs (Intel Xeon).", "a search for a step's saddles with the learned potential PET-MAD (103 atoms): 2,134 s on 16 vCPUs (AMD EPYC).", "rev-vdW-DF2 search for a saddle and its ends in our DFT code, with the learned potential PET-MAD choosing the steps, 2 runs (103 atoms): 1,461 to 1,732 s each on 16 vCPUs (Intel Xeon).", "rev-vdW-DF2 relaxation of a slab in our DFT code (84 atoms): 35 s on 16 vCPUs (AMD EPYC).", "rev-vdW-DF2 single point on a slab in our DFT code, with a search for lower electronic states, 3 runs (84 to 103 atoms): 17 to 995 s each on 16 vCPUs (AMD EPYC, Intel Xeon).", "r²SCAN+rVV10 single point on a slab in our DFT code, with a search for lower electronic states, 2 runs (84 to 103 atoms): 101 to 152 s each on 16 vCPUs (AMD EPYC).", "optB88-vdW single point on a slab in our DFT code, with a search for lower electronic states, 2 runs (84 to 103 atoms): 38 to 59 s each on 16 vCPUs (AMD EPYC).", "RPBE single point on a slab in our DFT code, with a search for lower electronic states, 2 runs (84 to 103 atoms): 43 to 57 s each on 16 vCPUs (AMD EPYC).", "searches for saddles and their ends with a learned potential, and not DFT (103 atoms): 30 s on one shared H100.", "rev-vdW-DF2 force constants of an adsorbate by finite differences in our DFT code, 4 runs (103 atoms): 416 to 783 s each on 16 vCPUs (AMD EPYC)."]}